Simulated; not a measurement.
{"formula": "PdNb2O6", "space_group": "C2/c", "property": "effective masses", "method": {"name": "r²SCAN without spin–orbit coupling or phonons, as the bare bands' conductivity masses, averaged over each edge's carriers at 300 K", "program": "The DFT code and BoltzTraP2 26.3.1"}, "notes": ["A carrier's mass is the harmonic mean over directions.", "The distance to the next band is the least at one k-point, among the states within 0.1 eV of the edge.", "Coordinates of k are in the reciprocal axes of the conventional cell.", "The remaining notes are on the crystal's structure and ground state.", "In our tests on compounds of Rh, Ir, Pd, Pt or Au with oxygen or a halogen, the gap in r²SCAN was typically 30 to 50% narrower than HSE06's, which may itself be too wide."], "caution": "Some of these results are doubtful; see the notes after them.", "values": {"electron_mass_mₑ": 1.3, "electron_masses_by_direction_mₑ": {"at 18° from the normal to the bc plane": 0.69, "at 18° from c": 1.4, "along b": 7.2}, "electron_density_of_states_mass_mₑ": 3.1, "effective_density_of_conduction_states_at_300_K_per_cm3": 1.3e+20, "conduction_bottom_at": "near k = (1, 0, −0.47)", "distance_to_the_next_conduction_band_eV": 0.0, "hole_mass_mₑ": 4.9, "hole_masses_by_direction_mₑ": {"at 2° from c": 2.1, "along b": 11, "at 2° from the normal to the bc plane": 24}, "hole_density_of_states_mass_mₑ": 11, "effective_density_of_valence_states_at_300_K_per_cm3": 9.7e+20, "valence_top_at": "near k = (0.63, 0.42, −0.16)", "distance_to_the_next_valence_band_eV": 0.0}, "structure": {"cell": {"a": 17.604, "b": 4.683, "c": 5.786, "beta": 99.63}, "sites": [["Pd", "4e", 0, -0.0001, 0.25], ["Nb", "8f", 0.1712, 0.2503, 0.1371], ["O", "8f", 0.0797, 0.0278, 0.0387], ["O", "8f", 0.1405, 0.487, 0.3521], ["O", "8f", 0.2243, 0.0362, 0.8543]], "relaxed_in": "r²SCAN", "starting_structure": "a calculated one from the Open Quantum Materials Database"}, "ground_state": {"method": "r²SCAN", "program": "dft", "energy_above_hull_meV_per_atom": 67, "magnetic_order": "none"}, "notes_on_the_results": {"notes": ["HSE06 puts the valence top near k = (0, 0.5, 0.17), so the holes' masses may differ from these.", "The gap of these bands, 1.25 eV, is well under HSE06's with spin–orbit coupling, 2.61, so their edges may be other states than the real ones, or have other shapes."], "on_the_method": {"known_error": "We have no test on bands as narrow as its holes', whose masses depend strongly on the functional, and whose real carriers often hop as small polarons."}}, "run_times": {"this_property": ["r²SCAN single point with band energies, 2 runs (18 atoms, 36 k-points): 8 s (bands at 69 k-points) and 24 s (bands at 281 k-points) on 16 vCPUs (AMD EPYC).", "r²SCAN single point with band energies, 3 runs (18 atoms, 36 k-points): from 14 s (bands at 248 k-points) to 24 s (bands at 320 k-points) on 16 vCPUs (AMD EPYC), summing to 52 s.", "r²SCAN single point with band energies (18 atoms, 36 k-points, bands at 2 k-points): 10 s on 4 vCPUs (AMD EPYC).", "BoltzTraP2, band interpolation and Boltzmann transport (18 atoms, 5 bands, 558 irreducible k-points): 6 s on 4 vCPUs (AMD EPYC).", "Together these used 23 vCPU-minutes."]}}